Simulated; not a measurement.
{"formula": "UCuGa", "space_group": "P6_3/mmc", "property": "surface energy and work function", "of": {"face": "(0 0 0 1)", "termination": "half a plane of U, with CuGa at 1.43 Å beneath it as cut"}, "method": {"name": "r²SCAN on a slab", "program": "dft", "known_error": "In our r²SCAN tests on four faces of Fe and Ni, work functions were 0.25 to 1.0 eV too low, and Fe's mean surface energy matched measurement; other magnets' are untested."}, "notes": ["The slab was started in the crystal's magnetic order, and no other was tried at the face.", "Its f electrons can settle in other orbitals than the crystal's, which isn't checked directly. In our tests that moved a metal's surface energy by about 0.1 J/m², and made an oxide's far too high.", "The surface stress is rough: in our test on one face of a metal, it went from 0.8 to 1.9 N/m with the mesh and the thickness.", "The moments are sizes, for each element's outermost atoms, however deep those lie. Each is within a sphere whose radius is about 0.4 of its atom's shortest bond, so a change in that bond at the face changes the value by that alone.", "The cut leaves half of one plane on each side, and a face that ends in a whole plane can have very different values.", "The slab is bare and stoichiometric. A learned potential (PET-OMat) chose its cut and starting positions, from which r²SCAN relaxed it. A reconstruction may have been missed, and no other thickness was tried.", "The values leave out spin–orbit coupling.", "The remaining notes are on the crystal's structure and ground state.", "A partly filled 5f shell has several states in r²SCAN, and a calculation can end in one that is up to 0.1 eV per atom above the lowest, with another gap and another ranking of the magnetic orders. In our tests, r²SCAN's volumes for metals with moments on uranium ran from 4% too small to 7% too large.", "DFT can miss strong correlation in the 5f bands of uranium, so the real states at the Fermi level may be quite different.", "r²SCAN can give a metal moments that are too large, or that the real one lacks, and can choose the wrong order."], "caution": "The crystal's structure or ground state is in some doubt; see the notes after the results.", "structure": {"cell": {"a": 4.62, "c": 5.722}, "sites": [["U", "2a", 0, 0, 0], ["Cu", "2c", "1/3", "2/3", 0.25], ["Ga", "2d", "1/3", "2/3", 0.75]], "relaxed_in": "r²SCAN", "starting_structure": "a calculated one from the Materials Project", "slab": {"atoms": 24, "thickness_A": 11.4, "surface_cell": {"a": 4.62, "b": 8.0, "gamma": 90.0}}}, "values": {"surface_energy_J_per_m2": 1.39, "work_function_eV": 2.88, "tensile_surface_stress_averaged_over_directions_N_per_m": 2.0, "outer_atoms_move_out_from_slab_middle_A": {"U": 0.02}, "moment_within_spheres_of_topmost_atoms_μB": {"U": 2.8}, "their_moment_within_spheres_in_the_crystal_μB": {"U": 2.32}}, "ground_state": {"method": "r²SCAN", "program": "dft", "energy_above_hull_meV_per_atom": 0, "magnetic_order": "antiferromagnetic"}, "notes_on_the_results": {"notes": ["The cut breaks 16.2 U–Cu (3.03 Å), 16.2 U–Ga (3.02 to 3.03 Å), 10.8 Cu–Ga (2.86 Å) and 5.4 U–U (2.86 Å) bonds per nm², for the two new faces together.", "Another cut of this face gives 1.45 J/m², as the mean of its two sides.", "The remaining notes are on the crystal's structure and ground state.", "Learned potentials relaxed some other structures of this formula and put them higher, and DFT didn't calculate them, so one may still be lower.", "The ground state's moments on uranium are the spins alone, without the orbital moments that spin–orbit coupling brings. The real moments on uranium, and their order, may be quite different, and in many such metals they vanish."]}, "run_times": {"this_property": ["The learned potential PET-OMat, first guess at the structure, which DFT may not use (12 atoms): 8 s on 4 vCPUs (AMD EPYC).", "The learned potential PET-OMat, screening and relaxations of candidate slabs, 3 runs (at most 96 atoms): from 34 s (1 face) to 3.2 min (13 faces) on 16 vCPUs, summing to 4.3 min.", "r²SCAN relaxation in a fixed cell, 4 runs (spin-polarised, cell with vacuum): from 70 s (36 atoms, 35 k-points, 4 steps) to 7.6 min (24 atoms, 40 k-points, 7 steps) on 16 vCPUs, summing to 15 min.", "r²SCAN single point, 7 runs (spin-polarised): from 23 s (12 atoms, 1,008 k-points) to 6.4 min (36 atoms, 70 k-points, cell with vacuum) on 16 vCPUs, summing to 17 min.", "Together these used 9.6 vCPU-hours.", "These runs were for 4 cuts of its faces together."]}}